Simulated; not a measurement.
{"material": "amorphous SiO₂/largely crystalline HfO₂ with an oxide layer of 75% La and 25% Mg", "family": "dipole layers between amorphous silica and largely crystalline hafnia", "design": {"dopant": "La", "codopant": "Mg", "share": 25}, "added_cations_1e14_per_cm2": {"La": 5.44, "Mg": 1.81}, "method": "Learned potentials made this structure. NEP89 quenched the two films, and PET-MAD relaxed them, and then, with every mass set to 25 u, melted the middle of the stack at 5000 K, held it at 3200 K for 4.5 ps, cooled it to 1400 K in 9 ps and then to 100 K, and relaxed it. r²SCAN at 500 eV (PAW, Γ point, dipole correction) then relaxed it for up to 12 steps, towards 0.12 eV/Å. Atoms tagged 0 stayed where the potentials put them, and those tagged 2 moved as one body. The undoped stacks' and crystalline oxides' values were calculated beforehand in the DFT code, with the same PAW files. A threshold shift is the vacuum step of a blank, which is the same stack with a layer of HfO₂, less this stack's.", "check_against_measurements": "This method missed its check: for six elements, differences between mean shifts were 0.32 V off, where 0.25 was allowed and predicting no change gives 0.44. That supports a large change's direction, and not its size. The other quantities are unchecked.", "limits": "There is no silicon channel, gate metal or fixed charge, and the layer was put at the interface by hand. The potentials have no explicit long-range electrostatics. PET-MAD's energies favour large dipoles more than r²SCAN's do, so it probably exaggerates differences between layers. The slab's free faces can set its gap. The melt's height is fixed by an assumed volume for each oxide, which the added thickness mostly repeats.", "note": "This is one small glass. Its step scatters from glass to glass by 0.6 to 1.2 V, depending on the layer, so only the mean of many is a prediction. A state's shares are as the DFT code divides it among the atoms, and another division would give other shares.", "zero_of_the_shifts": "The blank only adds HfO₂ to HfO₂, which should shift nothing, yet its vacuum step lies 0.26 ± 0.05 V from that of the stack with no layer, for an unknown cause. So the zero of these shifts is unsure by about that much, and those from the blank were mostly more negative than the measured ones.", "threshold_shift_of_all_cells_V": {"mean": -0.544, "standard_error": 0.069, "cells": 126, "mean_from_the_stack_with_no_layer": -0.279}, "r2SCAN": {"vacuum_step_hafnia_less_silica_eV": -0.917, "slab_gap_eV": 4.095, "highest_filled_state_shares": {"Si": 0.0, "O": 0.93, "Hf": 0.04, "Mg": 0.0, "La": 0.03}, "lowest_empty_state_shares": {"Si": 0.0, "O": 0.07, "Hf": 0.01, "Mg": 0.0, "La": 0.91}, "threshold_shift_V": -0.487, "largest_force_left_eV_per_angstrom": 0.118, "dopants": {"La": {"effective_coordination_number": 5.27, "oxygen_bond_angstrom": 2.432, "share_of_its_oxygens_on_Si": 0.36, "share_of_its_oxygens_on_Hf": 0.79}, "Mg": {"effective_coordination_number": 4.7, "oxygen_bond_angstrom": 2.028, "share_of_its_oxygens_on_Si": 0.4, "share_of_its_oxygens_on_Hf": 0.6}}, "Si_O_Si_bridges": 42, "oxygens_on_one_Si": 12, "O_O_bonds": 0}, "structure_from_the_learned_potentials": {"cell_angstrom": [10.5, 10.5, 29.0], "elements": "Si O Si O O Si Si O Si O O O O Si O Si O O O O Si O Si O O Si Si Si O O O O Si O O Si O O O Si O O O Si O Si O O O O O O O Si Si O O O O O O O Si Si Si O Si O O Si O O O Hf O O O Hf Hf O Hf O O O O O O O O O O Hf O O O Hf O O O Hf O O O O O Hf O O O Hf O Hf O Hf Hf O Hf O O O O O Hf Hf O Hf Hf O O O Hf O Hf Hf O O Hf O O O Hf O Hf Hf O O Mg O O La La O O La O O La O La Mg O O La", "tags": "0000110001101111111110100001111010101101010011010100110011100000000011001221112122121221222111111121221122212212212212111222111122122112212221111111111111111111111", "positions_angstrom": [[4.75, 7.036, 8.776], [2.42, 5.132, 6.03], [0.911, 1.338, 6.295], [9.968, 1.146, 5.526], [7.605, 9.576, 11.7], [7.32, 5.638, 9.477], [4.015, 5.354, 6.408], [6.361, 6.863, 8.986], [9.177, 10.267, 5.959], [10.215, 8.129, 9.853], [5.662, 0.871, 11.962], [8.077, 5.046, 8.128], [2.559, 4.012, 13.263], [4.233, 0.782, 11.191], [8.67, 4.206, 12.03], [0.556, 7.142, 12.692], [2.361, 4.093, 10.661], [9.764, 8.043, 12.745], [4.505, 0.958, 9.602], [2.166, 8.789, 9.505], [1.419, 4.674, 9.481], [4.184, 5.686, 8.016], [2.99, 8.431, 10.815], [8.884, 2.545, 8.24], [4.571, 6.675, 5.619], [6.017, 2.934, 6.382], [1.333, 4.062, 6.623], [7.205, 0.597, 11.417], [2.045, 7.752, 12.048], [4.107, 5.898, 17.77], [3.564, 9.803, 11.466], [9.097, 10.41, 7.599], [9.592, 5.098, 11.061], [2.568, 8.235, 5.639], [3.134, 1.791, 11.852], [8.727, 3.839, 7.267], [0.587, 2.58, 11.948], [7.091, 1.048, 9.838], [7.56, 3.459, 6.178], [4.224, 6.923, 16.538], [10.188, 4.301, 6.63], [6.198, 3.473, 13.103], [1.618, 2.688, 5.789], [0.97, 7.788, 8.991], [1.553, 6.264, 9.204], [10.064, 1.296, 11.681], [4.386, 8.223, 7.715], [0.123, 0.192, 12.72], [6.209, 0.022, 7.634], [9.945, 0.905, 10.087], [0.701, 8.116, 7.457], [10.209, 9.089, 5.438], [10.344, 4.35, 9.841], [2.156, 3.142, 11.981], [6.171, 10.5, 6.004], [0.667, 1.459, 7.894], [8.548, 6.238, 10.42], [6.558, 4.758, 10.654], [4.145, 7.369, 10.295], [5.818, 1.536, 5.543], [7.659, 10.104, 5.429], [1.819, 3.884, 8.145], [4.148, 8.184, 6.093], [5.887, 1.155, 8.744], [1.2, 8.951, 6.153], [4.926, 4.071, 5.99], [9.696, 1.158, 8.485], [5.078, 9.391, 5.503], [0.301, 5.805, 11.828], [7.054, 4.545, 12.287], [1.77, 10.483, 6.164], [5.759, 2.565, 7.953], [1.538, 7.763, 19.953], [4.413, 2.503, 23.147], [0.412, 9.507, 21.559], [6.826, 4.254, 19.822], [1.512, 1.386, 15.474], [5.425, 9.364, 15.126], [7.079, 7.753, 22.044], [2.144, 9.944, 17.769], [4.415, 6.002, 23.146], [3.27, 0.754, 23.569], [1.031, 6.598, 14.145], [5.712, 7.752, 23.516], [7.039, 7.584, 19.808], [0.415, 6.005, 21.558], [5.663, 9.506, 21.56], [4.37, 7.545, 19.74], [0.46, 4.253, 23.513], [8.189, 2.503, 21.755], [8.191, 6.004, 21.753], [2.85, 4.28, 18.074], [4.082, 8.617, 13.935], [7.808, 4.224, 15.791], [4.252, 1.205, 18.684], [5.504, 6.018, 19.424], [6.82, 6.168, 17.561], [1.66, 0.837, 19.982], [8.519, 4.253, 23.566], [0.476, 6.126, 19.371], [5.66, 2.504, 21.56], [3.271, 7.754, 23.568], [1.49, 2.616, 17.824], [9.116, 5.835, 18.926], [0.41, 2.502, 21.556], [9.664, 2.502, 23.143], [3.268, 4.254, 23.571], [10.321, 8.055, 18.092], [5.71, 4.252, 23.516], [9.667, 9.502, 23.147], [7.546, 9.492, 17.794], [9.664, 6.002, 23.144], [0.463, 0.754, 23.516], [7.257, 6.125, 15.257], [1.828, 4.254, 22.043], [2.941, 9.504, 21.756], [2.921, 1.205, 17.047], [5.663, 6.003, 21.559], [6.66, 0.392, 14.67], [6.696, 2.418, 17.679], [1.384, 4.266, 19.83], [8.521, 0.755, 23.571], [4.415, 9.504, 23.145], [7.078, 0.753, 22.045], [2.755, 7.052, 15.87], [0.894, 9.565, 19.22], [8.215, 7.545, 18.121], [9.838, 0.463, 19.064], [2.938, 2.504, 21.758], [2.942, 6.002, 21.756], [5.601, 2.527, 19.415], [5.711, 0.755, 23.518], [1.827, 0.753, 22.041], [0.596, 7.313, 16.127], [1.256, 5.623, 17.548], [8.19, 9.504, 21.763], [1.83, 7.753, 22.042], [4.12, 0.458, 15.616], [8.521, 7.751, 23.57], [0.462, 7.755, 23.515], [7.077, 4.253, 22.042], [9.324, 2.884, 18.24], [8.142, 0.916, 18.023], [0.347, 2.325, 19.469], [7.068, 5.884, 13.24], [9.102, 6.826, 16.093], [8.803, 8.243, 11.032], [4.243, 4.141, 19.506], [4.881, 8.366, 16.88], [2.115, 10.201, 14.055], [10.293, 2.806, 15.94], [0.462, 9.056, 15.271], [8.446, 1.467, 12.118], [8.769, 9.776, 14.261], [3.785, 3.159, 16.723], [8.95, 1.09, 16.142], [5.197, 9.46, 19.181], [5.122, 6.137, 15.376], [5.979, 2.52, 15.23], [7.898, 4.329, 18.034], [7.079, 8.195, 14.958], [6.888, 0.905, 19.844], [3.429, 6.158, 13.675]]}, "structure_after_r2SCAN": {"cell_angstrom": [10.5, 10.5, 29.0], "elements": "Si O Si O O Si Si O Si O O O O Si O Si O O O O Si O Si O O Si Si Si O O O O Si O O Si O O O Si O O O Si O Si O O O O O O O Si Si O O O O O O O Si Si Si O Si O O Si O O O Hf O O O Hf Hf O Hf O O O O O O O O O O Hf O O O Hf O O O Hf O O O O O Hf O O O Hf O Hf O Hf Hf O Hf O O O O O Hf Hf O Hf Hf O O O Hf O Hf Hf O O Hf O O O Hf O Hf Hf O O Mg O O La La O O La O O La O La Mg O O La", "tags": "0000110001101111111110100001111010101101010011010100110011100000000011001221112122121221222111111121221122212212212212111222111122122112212221111111111111111111111", "positions_angstrom": [[4.75, 7.036, 8.776], [2.42, 5.132, 6.03], [0.911, 1.338, 6.295], [9.968, 1.146, 5.526], [7.586, 9.504, 11.596], [7.309, 5.637, 9.428], [4.015, 5.354, 6.408], [6.361, 6.863, 8.986], [9.177, 10.267, 5.959], [10.231, 8.101, 9.872], [5.658, 0.806, 11.939], [8.077, 5.046, 8.128], [2.533, 3.936, 13.261], [4.243, 0.789, 11.136], [8.636, 4.037, 11.788], [0.631, 7.026, 12.579], [2.366, 4.099, 10.661], [9.834, 7.91, 12.7], [4.491, 0.96, 9.554], [2.183, 8.796, 9.439], [1.435, 4.683, 9.469], [4.184, 5.686, 8.016], [2.999, 8.43, 10.749], [8.884, 2.545, 8.24], [4.571, 6.675, 5.619], [6.017, 2.934, 6.382], [1.333, 4.062, 6.623], [7.221, 0.535, 11.398], [2.057, 7.716, 11.925], [4.44, 5.916, 17.418], [3.537, 9.824, 11.369], [9.097, 10.41, 7.599], [9.583, 5.022, 10.948], [2.568, 8.235, 5.639], [3.137, 1.782, 11.786], [8.727, 3.839, 7.267], [0.575, 2.558, 11.92], [7.083, 1.062, 9.84], [7.56, 3.459, 6.178], [4.551, 6.918, 16.169], [10.188, 4.301, 6.63], [6.124, 3.5, 12.887], [1.618, 2.688, 5.789], [0.97, 7.788, 8.991], [1.583, 6.272, 9.199], [10.086, 1.242, 11.643], [4.386, 8.223, 7.715], [0.236, 0.117, 12.584], [6.209, 0.022, 7.634], [9.95, 0.877, 10.058], [0.701, 8.116, 7.457], [10.209, 9.089, 5.438], [10.359, 4.324, 9.726], [2.141, 3.112, 11.956], [6.171, 10.5, 6.004], [0.667, 1.459, 7.894], [8.544, 6.193, 10.375], [6.498, 4.717, 10.506], [4.158, 7.36, 10.284], [5.818, 1.536, 5.543], [7.659, 10.104, 5.429], [1.819, 3.884, 8.145], [4.148, 8.184, 6.093], [5.887, 1.155, 8.744], [1.2, 8.951, 6.153], [4.926, 4.071, 5.99], [9.696, 1.158, 8.485], [5.078, 9.391, 5.503], [0.29, 5.689, 11.75], [7.061, 4.494, 12.081], [1.77, 10.483, 6.164], [5.759, 2.565, 7.953], [2.055, 7.686, 19.495], [4.948, 2.45, 22.688], [0.948, 9.454, 21.099], [7.317, 4.206, 19.384], [1.893, 1.358, 15.123], [5.697, 9.273, 14.63], [7.614, 7.7, 21.585], [2.592, 9.86, 17.328], [4.95, 5.949, 22.686], [3.805, 0.701, 23.109], [1.223, 6.415, 13.952], [6.247, 7.699, 23.057], [7.535, 7.55, 19.382], [0.95, 5.952, 21.099], [6.198, 9.453, 21.101], [4.896, 7.534, 19.322], [0.995, 4.2, 23.054], [8.724, 2.45, 21.296], [8.726, 5.951, 21.294], [3.311, 4.22, 17.656], [4.367, 8.423, 13.474], [8.241, 4.225, 15.395], [4.777, 1.136, 18.203], [5.958, 5.968, 18.992], [7.191, 6.143, 17.165], [2.188, 0.78, 19.523], [9.054, 4.201, 23.107], [0.934, 6.062, 18.951], [6.195, 2.452, 21.1], [3.806, 7.702, 23.108], [1.976, 2.572, 17.408], [9.58, 5.76, 18.486], [0.945, 2.45, 21.096], [10.199, 2.45, 22.684], [3.803, 4.201, 23.112], [10.758, 7.974, 17.767], [6.245, 4.2, 23.056], [10.202, 9.45, 22.687], [8.12, 9.466, 17.319], [10.199, 5.95, 22.684], [0.998, 0.702, 23.056], [7.56, 6.092, 14.954], [2.363, 4.201, 21.583], [3.476, 9.452, 21.297], [3.34, 1.126, 16.65], [6.198, 5.95, 21.1], [6.978, 0.31, 14.428], [7.197, 2.412, 17.277], [1.9, 4.216, 19.392], [9.056, 0.703, 23.111], [4.95, 9.451, 22.686], [7.613, 0.701, 21.586], [3.084, 7.079, 15.513], [1.386, 9.5, 18.813], [8.682, 7.493, 17.703], [10.356, 0.416, 18.625], [3.473, 2.452, 21.298], [3.477, 5.95, 21.297], [6.085, 2.483, 18.982], [6.246, 0.702, 23.058], [2.362, 0.7, 21.582], [0.971, 7.219, 15.83], [1.652, 5.509, 17.107], [8.725, 9.451, 21.303], [2.364, 7.701, 21.583], [4.405, 0.345, 15.146], [9.056, 7.698, 23.111], [0.997, 7.702, 23.055], [7.612, 4.201, 21.583], [9.81, 2.845, 17.856], [8.661, 0.912, 17.619], [0.848, 2.257, 19.036], [7.205, 5.856, 12.95], [9.419, 6.861, 15.752], [8.796, 8.152, 11.044], [4.739, 4.084, 19.056], [5.234, 8.36, 16.443], [2.362, 10.1, 13.769], [10.771, 2.879, 15.494], [0.82, 8.979, 15.025], [8.478, 1.38, 12.1], [9.081, 9.686, 14.248], [4.258, 3.094, 16.307], [9.369, 1.151, 15.732], [5.761, 9.42, 18.724], [5.403, 6.063, 15.039], [6.323, 2.439, 14.957], [8.37, 4.269, 17.618], [7.337, 8.113, 14.611], [7.4, 0.863, 19.394], [3.697, 6.058, 13.351]]}, "run_times": ["melt and quench of 2 cells with the learned potential PET-MAD, 64 runs (163 atoms): 2,056 to 5,463 s each on 4 vCPUs (AMD EPYC, Intel Xeon).", "r²SCAN relaxation, 126 runs (163 atoms): 130 to 1,142 s each on 16 vCPUs (AMD EPYC, Intel Xeon).", "HSE06 single point, 4 runs (163 atoms): 418 to 1,018 s each on 16 vCPUs (AMD EPYC, Intel Xeon)."]}